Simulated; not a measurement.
{"series": "β-Hydride elimination from OEt in Al(OEt)Z2, in the gas", "what_changes": "the ligand Z, which stays", "about": "These values are gathered from the members' own records, and the series may have further members that aren't given here. A pair of members is compared in the methods that have both. The methods disagree on it if two put it in opposite orders, each by more than any stated margin, and it's otherwise too close to tell if one is within that margin. Signs are counted likewise. A percentage is null where the mean size is within the margin. Agreement between methods doesn't show that they're right.", "quantities": [{"quantity": "the reaction's enthalpy at 298 K, in kJ/mol", "methods_and_checks": ["Single points, in Gaussian bases, on PBE0-D3(BJ) structures, with shared vibrational and spin–orbit terms. CCSD(T) is in a triple-zeta basis, with MP2's correction to quadruple zeta. A member may never have been made. The check that follows covers only the members that are marked as within it. On 16 measured enthalpies of reductive elimination (of H2, CH4, SiH4 or a halogen, mostly from groups 13 and 14), ωB97M-V is off by a mean of 11 kJ/mol (3.7%), and passes the marks that were set beforehand."], "members": [{"member": "AlH2(OEt) (Z = H)", "ωB97M-V": 199.3, "PBE0-D3(BJ)": 202.7, "r²SCAN-D4": 203.7, "ωB97M(2)": 198.0, "CCSD(T)": 201.3}, {"member": "AlMe2(OEt) (Z = Me)", "ωB97M-V": 201.8, "PBE0-D3(BJ)": 205.0, "r²SCAN-D4": 205.6, "ωB97M(2)": 200.1, "CCSD(T)": 204.3}, {"member": "AlCl2(OEt) (Z = Cl)", "ωB97M-V": 188.5, "PBE0-D3(BJ)": 192.2, "r²SCAN-D4": 193.6, "ωB97M(2)": 187.7, "CCSD(T)": 192.4}, {"member": "Al(OEt)3 (Z = OEt, ethoxo)", "ωB97M-V": 184.6, "PBE0-D3(BJ)": 188.5, "r²SCAN-D4": 189.6, "ωB97M(2)": 182.0, "CCSD(T)": 187.5}], "agreement": {"margin": 4.0, "all methods": {"on_each_member's_sign": {"agree": 4, "disagree": 0}, "on_each_pair's_order": {"agree": 4, "disagree": 0, "too_close_to_tell": 2}}, "PBE0-D3(BJ) against ωB97M-V": {"on_each_member's_sign": {"agree": 4, "disagree": 0}, "on_each_pair's_order": {"agree": 4, "disagree": 0, "too_close_to_tell": 2}, "mean_difference": 3.55, "mean_absolute_difference_as_percent_of_the_mean_size": 1.8, "mean_absolute_difference_in_changes_between_members_as_percent_of_their_mean_size": 3.8}, "r²SCAN-D4 against ωB97M-V": {"on_each_member's_sign": {"agree": 4, "disagree": 0}, "on_each_pair's_order": {"agree": 4, "disagree": 0, "too_close_to_tell": 2}, "mean_difference": 4.57, "mean_absolute_difference_as_percent_of_the_mean_size": 2.4, "mean_absolute_difference_in_changes_between_members_as_percent_of_their_mean_size": 7.2}, "ωB97M(2) against ωB97M-V": {"on_each_member's_sign": {"agree": 4, "disagree": 0}, "on_each_pair's_order": {"agree": 4, "disagree": 0, "too_close_to_tell": 2}, "mean_difference": -1.6, "mean_absolute_difference_as_percent_of_the_mean_size": 0.8, "mean_absolute_difference_in_changes_between_members_as_percent_of_their_mean_size": 9.3}, "CCSD(T) against ωB97M-V": {"on_each_member's_sign": {"agree": 4, "disagree": 0}, "on_each_pair's_order": {"agree": 4, "disagree": 0, "too_close_to_tell": 2}, "mean_difference": 2.83, "mean_absolute_difference_as_percent_of_the_mean_size": 1.5, "mean_absolute_difference_in_changes_between_members_as_percent_of_their_mean_size": 9.8}}}, {"quantity": "the saddle point's enthalpy over the separate reactants at 298 K, in kJ/mol", "methods_and_checks": ["Single points, in Gaussian bases, on PBE0-D3(BJ) structures, with shared vibrational and spin–orbit terms. CCSD(T) is in a triple-zeta basis, with MP2's correction to quadruple zeta. A member may never have been made. The check that follows covers only the members that are marked as within it. A check on 9 measured activation energies (of β-hydride elimination from alkyls of B, Al and Ga, and of the decay of SiH4, Si2H6 and GeH4) missed its marks, as only 5 gave a saddle in PBE0. With ωB97M-V added for such saddles, 9 of the same cases give one, and ωB97M-V is off by a mean of 10 kJ/mol (6.3%), and most on Si2H6, whose saddle lies under its products. Its changes between like molecules are 83% off, and too few are clear for a verdict."], "members": [{"member": "AlH2(OEt) (Z = H)", "note": "In enthalpy the saddle lies below the separate products, so parting those takes more than this barrier.", "ωB97M-V": 147.9, "PBE0-D3(BJ)": 144.0, "r²SCAN-D4": 135.8, "ωB97M(2)": 151.3, "CCSD(T)": 155.1}, {"member": "AlMe2(OEt) (Z = Me)", "note": "In enthalpy the saddle lies below the separate products, so parting those takes more than this barrier.", "ωB97M-V": 154.4, "PBE0-D3(BJ)": 152.1, "r²SCAN-D4": 143.5, "ωB97M(2)": 156.6, "CCSD(T)": 160.5}, {"member": "AlCl2(OEt) (Z = Cl)", "note": "In enthalpy the saddle lies below the separate products, so parting those takes more than this barrier.", "ωB97M-V": 142.1, "PBE0-D3(BJ)": 138.2, "r²SCAN-D4": 130.4, "ωB97M(2)": 145.8, "CCSD(T)": 150.6}, {"member": "Al(OEt)3 (Z = OEt, ethoxo)", "note": "In enthalpy the saddle lies below the separate products, so parting those takes more than this barrier.", "ωB97M-V": 162.3, "PBE0-D3(BJ)": 158.8, "r²SCAN-D4": 149.6, "ωB97M(2)": 165.7, "CCSD(T)": 170.0}], "agreement": {"margin": 4.0, "all methods": {"on_each_member's_sign": {"agree": 4, "disagree": 0}, "on_each_pair's_order": {"agree": 6, "disagree": 0}}, "PBE0-D3(BJ) against ωB97M-V": {"on_each_member's_sign": {"agree": 4, "disagree": 0}, "on_each_pair's_order": {"agree": 6, "disagree": 0}, "mean_difference": -3.4, "mean_absolute_difference_as_percent_of_the_mean_size": 2.2, "mean_absolute_difference_in_changes_between_members_as_percent_of_their_mean_size": 7.7}, "r²SCAN-D4 against ωB97M-V": {"on_each_member's_sign": {"agree": 4, "disagree": 0}, "on_each_pair's_order": {"agree": 6, "disagree": 0}, "mean_difference": -11.9, "mean_absolute_difference_as_percent_of_the_mean_size": 7.8, "mean_absolute_difference_in_changes_between_members_as_percent_of_their_mean_size": 8.6}, "ωB97M(2) against ωB97M-V": {"on_each_member's_sign": {"agree": 4, "disagree": 0}, "on_each_pair's_order": {"agree": 6, "disagree": 0}, "mean_difference": 3.17, "mean_absolute_difference_as_percent_of_the_mean_size": 2.1, "mean_absolute_difference_in_changes_between_members_as_percent_of_their_mean_size": 6.7}, "CCSD(T) against ωB97M-V": {"on_each_member's_sign": {"agree": 4, "disagree": 0}, "on_each_pair's_order": {"agree": 6, "disagree": 0}, "mean_difference": 7.37, "mean_absolute_difference_as_percent_of_the_mean_size": 4.9, "mean_absolute_difference_in_changes_between_members_as_percent_of_their_mean_size": 11.5}}}]}